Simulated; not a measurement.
{"formula": "C9H10N2", "space_group": "P2_1", "property": "spin–orbit splittings at the band edges", "method": {"name": "r²SCAN with spin–orbit coupling", "program": "dft", "known_error": "In our tests on 11 semiconductors with no atom heavier than tellurium, r²SCAN's split-off energies were typically 5% under the measured ones (in Carrier and Wei, arXiv:cond-mat/0403409), while its gaps are usually too narrow, and its spin splittings have had only one test against measurement (Sakano et al., arXiv:1205.3005)."}, "notes": ["The bands, and so the gap, were made self-consistent with spin–orbit coupling, with no atom moved.", "Coordinates of k are in the reciprocal axes of the conventional cell.", "The remaining notes are on the crystal's structure and ground state.", "In a crystal of molecules, the gap in r²SCAN+rVV10 was typically 35 to 45% narrower than by G₀W₀ in our tests."], "values": {"r²SCAN_gap_without_the_coupling_eV": 4.18, "r²SCAN_gap_with_the_coupling_eV": 4.18, "valence_top_at": "zone-boundary point k = (0, 0, 0.5)", "conduction_bottom_at": "Γ", "valence_spin_splitting_meV": 0, "valence_spin_splitting_coefficient_α_eV_Å": "under 0.05", "conduction_spin_splitting_meV": 0, "conduction_spin_splitting_coefficient_α_eV_Å": "under 0.05"}, "structure": {"cell": {"a": 5.902, "b": 7.124, "c": 9.005, "beta": 100.77}, "sites": [["C", "2a", 0.0145, 0, 0.3453], ["C", "2a", 0.1185, 0.564, 0.1474], ["C", "2a", 0.2032, 0.1124, 0.3381], ["C", "2a", 0.2053, 0.4643, 0.7634], ["C", "2a", 0.2137, 0.5401, 0.9183], ["C", "2a", 0.2634, 0.9695, 0.5657], ["C", "2a", 0.3077, 0.6775, 0.1481], ["C", "2a", 0.3606, 0.0929, 0.478], ["C", "2a", 0.368, 0.6627, 1.0027], ["H", "2a", 0.0544, 0.3224, 0.4794], ["H", "2a", 0.0682, 0.8908, 0.025], ["H", "2a", 0.0183, 0.5368, 0.2337], ["H", "2a", 0.2248, 0.1979, 0.2428], ["H", "2a", 0.2354, 0.3121, 0.7692], ["H", "2a", 0.3511, 0.5234, 0.7197], ["H", "2a", 0.3265, 0.9163, 0.6781], ["H", "2a", 0.3892, 0.7631, 0.2415], ["H", "2a", 0.509, 0.7324, 0.964], ["H", "2a", 0.5253, 0.1617, 0.51], ["N", "2a", 0.0549, 0.9139, 0.4835], ["N", "2a", 0.0642, 0.4817, 0.0082]], "relaxed_in": "r²SCAN+rVV10", "starting_structure": "a measured one from the Crystallography Open Database"}, "ground_state": {"method": "r²SCAN+rVV10", "program": "dft", "energy_above_hull_meV_per_atom": 170, "magnetic_order": "none"}, "notes_on_the_results": {"notes": ["Without the coupling, neither edge is a threefold level that lies clear of the other bands, so no split-off energy is given.", "Spins at the valence edge: the band's two branches lie within 1 meV of each other. Near the zone-boundary point k = (0, 0, 0.5) they have no splitting that is linear in k, or one with a coefficient under 0.05 eV Å.", "Spins at the conduction edge: the band's two branches lie within 1 meV of each other. Near Γ they have no splitting that is linear in k, or one with a coefficient under 0.05 eV Å.", "The remaining notes are on the crystal's structure and ground state.", "Its volume ends 5% smaller than in the measured structure from which it began. The calculation leaves out thermal and zero-point expansion."]}, "run_times": {"this_property": ["r²SCAN single point (42 atoms, 24 k-points): 21 s on 4 vCPUs (Intel Xeon).", "r²SCAN single point (42 atoms, 112 k-points): 22 s on 16 vCPUs (Intel Xeon).", "r²SCAN single point with band energies, 3 runs (42 atoms, 24 k-points): from 11 s (bands at 38 k-points) to 27 s (bands at 86 k-points) on 16 vCPUs (Intel Xeon), summing to 53 s.", "r²SCAN+SOC single point with band energies (42 atoms, 24 k-points, with a search for the band edges over many further k-points): 2.2 min on 16 vCPUs (Intel Xeon).", "Together these used 57 vCPU-minutes."]}}